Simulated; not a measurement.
{"formula": "Rh8SnSb2", "space_group": "Immm", "property": "electric field gradients and quadrupole couplings", "method": {"name": "r²SCAN", "program": "dft", "known_error": "In our tests on 74 crystals, 83 quadrupole couplings of various elements lay typically 10% from the measured ones, and within 25% four times in five, though small ones can be far off."}, "notes": ["The gradients are for atoms at rest. Vzz is the tensor's principal value of largest size. A coupling is the size of eQVzz/h, for the isotope's tabulated quadrupole moment Q (Stone, IAEA, INDC(NDS)-0833, 2021). A site's number counts its element's sites in the structure's order.", "Spin–orbit coupling is left out, which can move the gradients at and beside Sn and Sb. In our tests it moved some heavy elements' by next to nothing, and Bi's in Bi₂Se₃ by over half."], "caution": "Some of these results are doubtful; see the notes after them.", "structure": {"cell": {"a": 3.979, "b": 7.356, "c": 12.073}, "sites": [["Rh", "4g", 0, 0.2479, 0], ["Rh", "4i", 0, 0, 0.167], ["Rh", "8l", 0, 0.2507, 0.3299], ["Sn", "2b", 0, 0.5, 0.5], ["Sb", "4j", 0.5, 0, 0.3417]], "relaxed_in": "r²SCAN", "starting_structure": "a calculated one from the Alexandria database"}, "values": {"sites": {"Rh1": {"Vzz_1e21_V_per_m2": 1.66, "asymmetry": 0.23}, "Rh2": {"Vzz_1e21_V_per_m2": 0.74, "asymmetry": 0.75}, "Rh3": {"Vzz_1e21_V_per_m2": 2.86, "asymmetry": 0.11}, "Sn": {"Vzz_1e21_V_per_m2": -3.36, "asymmetry": 0.32}, "Sb": {"Vzz_1e21_V_per_m2": -7.26, "asymmetry": 0.45, "Vzz_axis": "along b", "isotope": "121Sb", "quadrupole_coupling_size_MHz": 95.3, "highest_NQR_line_MHz": 27.6}}}, "ground_state": {"method": "r²SCAN", "program": "dft", "energy_above_hull_meV_per_atom": 51, "magnetic_order": "none"}, "notes_on_the_results": {"notes": ["By Löwdin's projections, Sb's p orbital along the axis of Vzz holds 1.12 electrons, and the two across it 1.06 each on average. These counts move charge from anions to cations, so they compare only between sites with like neighbours, and to about 0.03 electron. In our tests an imbalance of under 0.2 electron followed the gradient poorly.", "At Rh1, Rh2, Rh3 and Sn, a coarser mesh of k-points may change the gradient by up to a quarter, or by 0.04 × 10²¹ V/m² where it is small."]}, "run_times": {"this_property": ["r²SCAN single point with electric field gradients (11 atoms, 1,080 k-points): 21 s on 16 vCPUs (Intel Xeon).", "r²SCAN single point with electric field gradients (11 atoms, 540 k-points): 17 s on 4 vCPUs (AMD EPYC).", "r²SCAN single point (11 atoms, 540 k-points): 29 s on 4 vCPUs (AMD EPYC).", "Together these used 8.7 vCPU-minutes."]}}